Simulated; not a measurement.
{"formula": "Sr3Fe2(SeO3)6", "space_group": "R-3c", "property": "lattice thermal conductivity", "of": {"temperature_K": 300}, "method": {"name": "the phonons' Boltzmann equation with three-phonon, four-phonon and isotope scattering but none by spins, and wave-like tunnelling between branches, on forces from r²SCAN+U", "program": "The DFT code, phono3py 4.13 and FourPhonon 1.3, with our own scripts for the force constants", "known_error": "In our test of r²SCAN near 300 K on 44 crystals that are bonded in three dimensions, it lay typically 13% above single crystals' measured values and 50% above polycrystals', and one in ten was off by a factor of 2. None of those was a metal or a magnet, or held hydrogen."}, "notes": ["The crystal is taken as perfectly ordered, and any mixing of its elements on one kind of site, as in a solid solution, would usually lower the conductivity, and greatly if their masses differ widely.", "The conductivity is a mean over directions, for the perfect lattice as it is at 0 K, whether or not that survives to this temperature.", "The force constants were fitted to the forces in 26 randomly displaced supercells, with Born charges found by perturbation theory with PBEsol+U, on the crystal as relaxed in that, with a U of 3.5 eV on Fe.", "The forces are those of the ferrimagnetic state that was calculated, at 0 K. Heat that the spins carry is left out, and so is their scattering of phonons. That scattering would lower the lattice's part, above all where the spins are disordered. In our test at 300 K, MnF₂, MnO and MnTe, and NiO and Fe₂O₃ with a U, came out at 0.7 to 1.4 times their measured conductivities, but Cr₂O₃ at 3.4 times.", "The strongest bonds set the cubic forces' share, which says little of a loosely held atom.", "The carriers' medians are weighted by the heat that each mode carries, and that of the free path needn't be the product of the other two. These medians follow whichever modes still carry the heat, so more scattering can raise them.", "Branches are counted from the lowest at each wavevector.", "The phonons' mesh has 75 wavevectors, and a listed mode's share of the heat is that of all its equivalent wavevectors together. The modes nearest Γ also stand for the longer waves that the mesh misses, so their shares, and those of the lowest frequencies, depend on the mesh.", "Tunnelling between branches is in the conductivity, and is left out of the shares of the heat and of the medians.", "The heat capacity and the diffusivity too are the vibrations' alone.", "Wavevectors q are in the reciprocal axes of the conventional cell.", "The remaining notes are on the crystal's structure and ground state.", "In our tests on oxides, the gap in r²SCAN with a U missed measured ones by 0.5 eV on average, and was about as often too wide as too narrow.", "r²SCAN+U can choose the wrong magnetic order, or give one to a crystal that really has none."], "caution": "Some of these results are doubtful; see the notes after them.", "values": {"conductivity_W_per_m_K": 2.3, "conductivity_by_axis_W_per_m_K": {"a": 2.3, "b": 2.3, "c": 2.1}, "isotopically_pure_conductivity_W_per_m_K": 2.3, "conductivity_in_100_nm_grains_W_per_m_K": 1.6, "conductivity_by_axis_within_one_100_nm_grain_W_per_m_K": {"a": 1.7, "b": 1.7, "c": 1.4}, "frequency_below_which_heat_is_carried_in_100_nm_grains_cm-1": {"50%": 43, "90%": 105}, "percent_of_heat_by_the_lowest_three_branches_in_100_nm_grains": 59, "lattice_thermal_diffusivity_mm2_per_s": 1.1, "isochoric_heat_capacity_MJ_per_m3_K": 2.1, "heat_carriers": {"median_free_path_nm": 42, "median_speed_km_per_s": 2.3, "median_lifetime_ps": 15, "percent_of_heat_capacity_that_carries_half_the_heat": 0.47}, "frequency_below_which_heat_is_carried_cm-1": {"50%": 41, "90%": 84}, "percent_of_heat_by_frequency_cm-1": {"0 to 40": 47, "40 to 60": 36, "60 to 80": 7, "80 to 100": 3, "100 to 120": 3, "120 to 140": 1, "over 140": 4}, "percent_of_heat_by_branch": {"1": 24, "2": 21, "3": 23, "4": 5, "5": 11, "6": 2, "7 to 174": 15}, "modes_that_carry_the_most_heat": [{"branch": 3, "at": "q = (1/5, 0, 0)", "equivalent_wavevectors": 6, "frequency_cm-1": 42, "speed_km_per_s": 4.4, "lifetime_ps": 15, "percent_of_heat": 10.0}, {"branch": 2, "at": "q = (1/5, 0, 0)", "equivalent_wavevectors": 6, "frequency_cm-1": 24, "speed_km_per_s": 2.8, "lifetime_ps": 27, "percent_of_heat": 7.3}, {"branch": 1, "at": "q = (1/5, 0, 0)", "equivalent_wavevectors": 6, "frequency_cm-1": 24, "speed_km_per_s": 2.7, "lifetime_ps": 28, "percent_of_heat": 7.0}, {"branch": 3, "at": "q = (0, 0, 1)", "equivalent_wavevectors": 2, "frequency_cm-1": 30, "speed_km_per_s": 3.4, "lifetime_ps": 37, "percent_of_heat": 5.6}, {"branch": 5, "at": "q = (1/5, 0, 1)", "equivalent_wavevectors": 6, "frequency_cm-1": 56, "speed_km_per_s": 3.9, "lifetime_ps": 10, "percent_of_heat": 5.0}, {"branch": 5, "at": "q = (0, 1/5, 1)", "equivalent_wavevectors": 6, "frequency_cm-1": 51, "speed_km_per_s": 3.5, "lifetime_ps": 11, "percent_of_heat": 4.4}, {"branch": 1, "at": "q = (0, 1/5, 1)", "equivalent_wavevectors": 6, "frequency_cm-1": 26, "speed_km_per_s": 2.1, "lifetime_ps": 29, "percent_of_heat": 4.2}, {"branch": 2, "at": "q = (0, 1/5, 1)", "equivalent_wavevectors": 6, "frequency_cm-1": 37, "speed_km_per_s": 2.8, "lifetime_ps": 16, "percent_of_heat": 4.0}], "heat_capacity_weighted_anharmonic_linewidth_percent_of_frequency": 2.2, "cubic_forces_at_classical_thermal_displacements_percent_of_harmonic": 16, "four_phonon_percent_of_heat_carrying_phonons_scattering": 7, "tunnelling_percent_of_conductivity": 15}, "structure": {"cell": {"a": 8.823, "c": 39.382}, "sites": [["Sr", "18e", 0.4124, 0, 0.25], ["Fe", "6a", 0, 0, 0.25], ["Fe", "6b", 0, 0, 0], ["Se", "36f", 0.0019, 0.2859, 0.8043], ["O", "36f", 0.0386, 0.1973, 0.0313], ["O", "36f", 0.0619, 0.2379, 0.3882], ["O", "36f", 0.0968, 0.2141, 0.2194]], "relaxed_in": "r²SCAN+U (U = 2.5 eV on Fe)", "starting_structure": "a calculated one from the Materials Project"}, "ground_state": {"method": "r²SCAN+U", "program": "dft", "energy_above_hull_meV_per_atom": 0, "magnetic_order": "ferrimagnetic"}, "notes_on_the_results": {"notes": ["The conductivity would be 7% higher without four-phonon scattering, and unchanged in the relaxation-time approximation.", "Our own correction for the longest sound waves, which phono3py's mesh samples poorly, gives 20% of the conductivity.", "The grains' walls are taken to scatter every phonon. The conductivity in grains includes 0.33 W/(m K) of tunnelling, which was calculated again with the walls' scattering added to the modes' widths. The values by axis within one grain include tunnelling.", "Tunnelling isn't calculated again for the mean values without four-phonon scattering and with one isotope of each element, but is held at 0.33 W/(m K).", "By the fitted force constants, the lowest optical mode at Γ is 55 cm⁻¹, moving the atoms mostly perpendicular to c, with 38% of its kinetic energy on Se, 28% on O and 28% on Sr; and the lowest mode of the waves that double the cell, at q = (0, 0, 3/2), is 34 cm⁻¹, moving the atoms mostly perpendicular to c, with 42% of its kinetic energy on Se, 25% on O and 24% on Sr. Under 40 cm⁻¹ the fit can be off by tens of cm⁻¹, and can hide a weak instability. A mode can be low because its atoms are heavy, so these shares needn't show which atom is held most loosely.", "A separate calculation of its harmonic spectrum, by frozen waves, found no imaginary mode at its own wavevectors.", "The remaining notes are on the crystal's structure and ground state.", "Its opposed Fe moments are equal, as in an antiferromagnet, and it counts as ferrimagnetic only because no symmetry relates their sites."]}, "run_times": {"this_property": ["Drawing of randomly displaced supercells: 4 s on 4 vCPUs (Intel Xeon).", "r²SCAN+U single point, 30 runs (spin-polarised): from 50 s (174 atoms, 2 k-points) to 4.5 min (290 atoms, 4 k-points) on 16 vCPUs (AMD EPYC), summing to 49 min.", "PBEsol+U single point, 2 runs (58 atoms, spin-polarised): 15 s (16 k-points) and 23 s (49 k-points) on 16 vCPUs (AMD EPYC).", "PBEsol+U relaxation (58 atoms, 16 k-points, spin-polarised, 6 steps): 28 s on 16 vCPUs (AMD EPYC).", "PBEsol+U single point with band energies, 2 runs (58 atoms, 49 k-points, spin-polarised): 51 s (bands at 20 k-points) and 55 s (bands at 27 k-points) on 16 vCPUs (AMD EPYC).", "PBEsol+U DFPT permittivity and Born charges with their ground state (58 atoms, 25 k-points, further k-points of its own for the field's response, spin-polarised): 3.5 min on 16 vCPUs (AMD EPYC).", "phono3py and FourPhonon, phonon Boltzmann transport with three-phonon scattering and randomly sampled four-phonon processes, after a fit of force constants to given forces (58 atoms, 75 three-phonon q-points): 6.3 min on 16 vCPUs (AMD EPYC).", "Together these used 17 vCPU-hours."]}}